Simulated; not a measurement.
{"fragment": "Ti(HBr)(NH)Br2", "formula": "TiH2NBr3", "face": "TiN(100)", "about": "Part of a network of reactions for the thermal atomic layer deposition of TiN on itself. The slab was cut from the crystal at rev-vdW-DF2's lattice (a = 4.230 Å), and is 6.4 Å thick, with its lowest 50% of atoms held and N and Ti outermost. In rev-vdW-DF2 it had the lowest surface energy of 6 endings with the film's own formula, of 6 low-index faces that aren't polar, each in its smallest cell. In rev-vdW-DF2's tests of this slab with Cl, CO and an adatom, a finer k-mesh than the energies' moved an energy of adsorption by up to 0.03 eV (1.4%), a wider cell (where the site was the same) by 0.010 eV (0.5%), and more held layers by 0.12 eV (6.2%), where the percentages are of those energies' mean size. Its low work function can bring the program's warning of density in the vacuum, but 7.5 Å more vacuum moved the energies of NH₃, NH₂ and Br by under 0.001 eV (0.1% of their binding). Vibrations are taken on a rigid slab, so by the reduced mass the stretch of a bond to one of its N, other than H's, can be a quarter or more too low.", "method": "Plane-wave PAW DFT. rev-vdW-DF2 made the structures and vibrations, from starts that learned potentials proposed, and r²SCAN+rVV10, optB88-vdW and RPBE are single points on those structures. optB88-vdW is close kin to rev-vdW-DF2, so their agreement shows little, and RPBE has no dispersion, so it binds large fragments too weakly. A star marks what is adsorbed. Each fragment is alone in its cell on a clean face, where a film that grows is crowded and rough. Energies are electronic, with no zero-point energy unless they say so. The slab is Ti48N48, with its lowest 48 atoms held, in a cell of 1.07 nm² by 25 Å, with a dipole correction. Its k-mesh is 2×2 shifted for structures and 3×3 for energies, which are extrapolated from a Gaussian smearing of 0.2 eV. Each energy had a search for lower electronic states. rev-vdW-DF2's also tested for a magnet, and the other methods have spin only where it found one. Free molecules and solids were relaxed in rev-vdW-DF2 too, in cells and meshes of their own, and each method has one cutoff for them and the slab. Atoms count as bonded within 1.22 times the sum of their covalent radii plus 0.1 Å, and hollows of different stacking aren't told apart. Wavenumbers are with the slab held still, so by the reduced mass the stretch of a bond to one of its atoms is too low, by up to about half where that atom is much the lighter.", "search": "The learned potential PET-MAD relaxed 112 starts, which were made by docking it at random sites. It then tried 96 changes to the lowest. Another learned potential relaxed 144 more starts. DFT relaxed 4 of the proposed structures.", "known_errors": ["Against 9 binding energies of H, O and small molecules on Ru, Rh and Ir, derived from measurements, the mean absolute error was 0.33 eV (29% of the mean size) in rev-vdW-DF2, 0.49 (43%) in r²SCAN+rVV10, 0.33 (29%) in optB88-vdW and 0.29 (25%) in RPBE. In rev-vdW-DF2, all of them were too strong. RPBE's error is mostly that of NH₃ and two alkanes, which it binds too weakly or not at all. In rev-vdW-DF2, 7 differences between them of over 0.2 eV (0.61 on average) were 25% off, and 100% had the right sign. So rev-vdW-DF2 missed our pass mark (0.2 eV and 25%, with differences under 50% off and 85% right in sign). Trends between faces are barely tested. No measured case had a halogen, a precursor or a large ligand, or was on Mo or a compound.", "In all 26 whole reactions that were checked against tabulated enthalpies (of metal halides, carbonyls and RuO₄), all four methods put the way from the gaseous precursor to the film too far uphill, by a mean 1.6 to 1.9 eV a molecule (47% to 57% of the mean size). Their spread doesn't show this error, and how it's shared among the steps is unknown.", "A random 75 early fragments were searched again, about three times as hard and from another seed. In rev-vdW-DF2 that found a state over 0.1 eV lower (3% of a mean formation energy) in 6 of them, by at most 0.8 eV. The larger ones among them had had about 50 to 65 starts on PET-MAD, where later ones have 112."], "first_starts_that_became_something_else_on_PET-MAD": {"Ti(NH)Br3* + H*": 55, "Ti(NH)Br2* + Br* + H*": 12, "Ti(NH)Br2* + HBr*": 11, "Ti(NH2)Br3*": 10, "others": 3}, "formation_energy_eV": {"reaction": "Ti(solid) + 3 HBr(g) + NH3(g) → Ti(HBr)(NH)Br2* + 2 H2(g)", "rev-vdW-DF2": -5.67, "r²SCAN+rVV10": -6.26, "optB88-vdW": -6.05, "RPBE": -3.75, "range": "2.51 eV, 46% of their mean size (0.59 eV without RPBE)", "signs": "agree"}, "in_rev-vdW-DF2": {"bonded": "Ti to 1 N and 4 Ti; Br to 1 Ti (×3); N to 1 Ti", "bonds_to_the_slab_Å": {"Ti1–N(s)": [1.97], "Ti1–Ti(s)": [2.8, 3.04, 3.13, 3.29], "Br2–Ti(s)": [2.95], "Br4–Ti(s)": [2.86], "Br5–Ti(s)": [2.76], "N6–Ti(s)": [2.05]}, "own_bonds_Å": {"Ti1–Br2": 2.96, "Br2–H3": 1.57, "Ti1–Br4": 2.63, "Ti1–Br5": 2.51, "Ti1–N6": 1.8, "N6–H7": 1.02}, "bader_charge_e": -0.54, "bader_charges_e": {"Ti1": 1.67, "Br2": -0.37, "H3": 0.23, "Br4": -0.55, "Br5": -0.63, "N6": -1.25, "H7": 0.36}, "work_function_eV": {"clean": 3.17, "with_it": 3.66}, "d_band_centre_of_the_bonded_atoms_when_clean_eV": 0.79, "largest_move_of_a_slab_atom_Å": 0.2, "wavenumbers_cm-1": "40 50 67 70 74 85 95 114 165 167 199 269 310 406 424 522 548 616 748 1328 3416", "poses_and_their_eV_above_it_on_the_structures_mesh": [["Ti to 1 N and 4 Ti; Br to 1 Ti (×3); N to 1 Ti", 0.0], ["Ti to 1 N and 4 Ti; Br to 1 Ti (×3); N to 1 Ti", 0.19], ["Ti to 1 N and 4 Ti; Br to 1 Ti (×2); N to 1 Ti", 0.29]], "structure_Å": "Ti1 0.00 0.00 2.08; Br2 2.84 0.33 2.84; H3 2.25 -1.13 2.94; Br4 0.83 -2.39 2.79; Br5 -0.18 2.43 2.70; N6 -1.75 -0.42 2.09; H7 -2.53 -0.54 2.74; Ti(s) -0.14 2.17 -0.04; Ti(s) -1.86 -0.43 0.04; Ti(s) 0.72 -2.16 -0.07; Ti(s) 2.44 0.43 -0.08; N(s) 0.28 0.00 0.13"}, "doubts": ["Some of these results are doubtful; see the notes after them."], "notes_on_the_results": {"doubts": ["In DFT 1 of its 4 starts didn't stay whole, and the lowest of those became Ti(NH2)Br3*, so this minimum may be a high and short-lived one, whose energy is no guide to how strongly the face binds it."]}, "run_times": ["a search for a fragment's poses with the learned potential PET-MAD (103 atoms): 499 s on 16 vCPUs (AMD EPYC).", "relaxations with a learned potential, and not DFT (103 atoms): 21 s on one shared H100.", "rev-vdW-DF2 relaxation of a slab, 5 runs (96 to 103 atoms): 72 to 544 s each on 16 vCPUs (AMD EPYC, Intel Xeon).", "rev-vdW-DF2 single point on a slab, with a search for lower electronic states, 3 runs (96 to 103 atoms): 53 to 339 s each on 16 vCPUs (AMD EPYC, Intel Xeon).", "r²SCAN+rVV10 single point on a slab, with a search for lower electronic states, 2 runs (96 to 103 atoms): 141 to 295 s each on 16 vCPUs (AMD EPYC, Intel Xeon).", "optB88-vdW single point on a slab, with a search for lower electronic states, 2 runs (96 to 103 atoms): 53 to 197 s each on 16 vCPUs (AMD EPYC, Intel Xeon).", "RPBE single point on a slab, with a search for lower electronic states, 2 runs (96 to 103 atoms): 42 to 125 s each on 16 vCPUs (AMD EPYC, Intel Xeon).", "rev-vdW-DF2 force constants of an adsorbate by finite differences in the DFT code, 2 runs (103 atoms): 265 to 425 s each on 16 vCPUs (AMD EPYC, Intel Xeon)."]}